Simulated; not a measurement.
{"material": "amorphous Al₄₆Zr₃₀Si₁₅Hf₉ oxide", "nominal_atomic_percent": {"Al": 16.61, "Hf": 3.25, "O": 63.9, "Si": 5.42, "Zr": 10.83}, "how_its_cells_were_made": "The learned potential PET-MAD-S 1.6 cooled 6 melts of about 97 atoms (starting temperature 3100 to 4400 K) at 69 to 97 K/ps, with its pressure corrected to DFT's, to 45% of their starting temperature, and then to 300 K in a few ps. VASP, in r²SCAN+rVV10 without spin, then relaxed each glass's atoms and volume at 0 K. Springs kept the hot anions from pairing. So fast a quench leaves more disorder than a real glass has, and the composition may really crystallise or unmix.", "cell": "Number 1 of 6. One cell's values scatter about the glass's.", "atoms_in_the_cell": {"Al": 16, "Hf": 3, "O": 62, "Si": 5, "Zr": 11}, "structure": {"method": "A learned potential's quench, last relaxed in r²SCAN+rVV10 by our DFT code.", "cubic_cell_side_angstrom": 10.558, "positions_angstrom": {"Al": [[2.48, 6.77, 2.24], [6.52, 8.68, 8.71], [9.19, 8.93, 1.65], [3.82, 2.47, 4.19], [4.13, 8.19, 6.28], [0.13, 4.61, 3.03], [6.39, 1.54, 4.42], [7.76, 0.98, 1.71], [3.87, 5.62, 4.95], [1.31, 4.23, 5.56], [6.57, 6.24, 7.23], [5.57, 0.83, 9.52], [9.16, 2.36, 6.41], [9.34, 7.15, 8.5], [8.05, 10.07, 6.47], [5.27, 2.22, 1.32]], "Hf": [[1.36, 7.25, 7.08], [5.03, 3.58, 7.24], [3.78, 9.76, 3.3]], "O": [[9.29, 0.67, 6.84], [4.15, 3.11, 2.52], [1.97, 7.03, 9.01], [2.54, 0.51, 2.43], [7.02, 0.1, 5.17], [0.89, 3.09, 3.56], [3.74, 6.14, 3.29], [10.29, 8.68, 8.37], [0.9, 0.92, 8.45], [0.07, 9.07, 2.83], [9.3, 1.74, 1.99], [7.81, 5.8, 5.93], [8.67, 3.3, 7.74], [5.43, 7.7, 7.43], [9.94, 9.92, 0.38], [0.2, 0.43, 4.47], [4.21, 1.4, 0.01], [10.08, 6.04, 9.61], [2.29, 9.25, 4.47], [1.81, 3.85, 9.62], [3.91, 5.02, 8.15], [3.04, 6.81, 5.91], [5.52, 3.71, 0.36], [5.92, 2.13, 8.35], [8.94, 4.94, 3.46], [2.99, 5.77, 0.84], [5.42, 8.94, 2.23], [5.42, 5.35, 5.8], [0.87, 6.05, 2.17], [6.33, 4.82, 2.97], [10.02, 6.55, 6.97], [8.05, 4.49, 0.26], [7.96, 2.58, 5.07], [0.49, 5.49, 4.69], [7.66, 9.95, 8.18], [0.21, 8.32, 5.4], [2.81, 8.87, 7.25], [7.93, 9.91, 2.43], [6.57, 1.87, 2.64], [6.78, 1.29, 0.21], [6.85, 8.81, 10.49], [10.51, 3.95, 1.2], [4.46, 7.82, 10.51], [3.06, 4.07, 5.1], [4.75, 0.82, 3.96], [3.12, 2.71, 7.85], [7.87, 7.28, 3.52], [2.32, 10.1, 10.11], [2.5, 1.59, 4.96], [9.01, 7.31, 1.16], [5.04, 9.87, 8.83], [7.6, 7.2, 8.38], [5.42, 2.86, 5.22], [1.49, 4.93, 7.18], [8.14, 8.52, 5.65], [2.56, 8.48, 1.88], [6.46, 4.67, 8.09], [4.95, 8.67, 4.8], [1.03, 1.65, 0.6], [9.3, 2.06, 9.97], [0.29, 2.73, 5.87], [6.13, 6.57, 1.26]], "Si": [[10.13, 2.4, 0.79], [0.98, 1.84, 4.61], [0.71, 9.43, 4.33], [5.75, 8.11, 0.85], [2.54, 4.24, 8.21]], "Zr": [[7.98, 5.77, 1.74], [1.33, 10.08, 1.32], [3.29, 8.64, 9.21], [0.98, 5.48, 0.08], [9.33, 6.79, 5.03], [7.56, 3.29, 9.35], [6.87, 8.9, 4.0], [4.71, 4.97, 1.6], [2.31, 1.65, 9.57], [9.78, 10.55, 8.86], [7.1, 4.39, 4.67]]}}, "density": {"method": "The volume that VASP's r²SCAN+rVV10 gave after the learned potential's quench.", "known_error": "It was 4% from the measured density (root mean square) in 45 oxide glasses and dense films.", "g_per_cm3": 4.38}, "thermal_conductivity": {"method": "Calculated by the harmonic theory of Allen and Feldman, in r²SCAN+rVV10 without spin, by our plane-wave PAW DFT code. That relaxed the cell's atoms again at its volume, to 0.003 eV/Å, and found its force constants by perturbation theory, at 500 eV and Γ. They were interpolated to 4×4×4 wavevectors, with the long-ranged forces of the Born charges. A mode's diffusivity sums its couplings to the others by the heat flux, and we gave that sum's delta function a Gaussian's standard deviation of 1.4 meV, which is four spacings of the lower half of the modes. The modes have Bose–Einstein statistics, and the structure is frozen at every temperature. Anharmonicity, the long free paths of sound waves, any electrons' heat and a film's interfaces are left out.", "known_error": "It usually reads low, and it failed its check on films. For about 55 bulk oxide glasses at room temperature, it gave a median 0.8 of the measured value, and 0.65 to 1.1 for eight in ten. About a quarter of those were measured as diffusivities, which we multiplied by our own heat capacities. For 19 oxide and nitride films the median was 0.8 too, but that range was 0.5 to 1.6, and it predicted the changes between one laboratory's films no better than assuming none. In–Zn and In–Ga–Zn oxides read 0.45 to 0.75, and no oxide of Hf or Zr could be checked. Other temperatures are nearly unchecked, and the cold values can be much lower still, as Si₃N₄'s was at 100 K.", "at_300_k_w_per_m_k": 0.937, "along_x_y_and_z_at_300_k_w_per_m_k": [0.997, 0.918, 0.897], "by_temperature_w_per_m_k": {"100 K": 0.432, "150 K": 0.621, "200 K": 0.76, "250 K": 0.862, "300 K": 0.937, "400 K": 1.03, "500 K": 1.09, "600 K": 1.13}}, "dielectric_response": {"method": "Perturbation theory in r²SCAN+rVV10 by our DFT code, on a shifted 2×2×2 mesh, with the ions' part from the harmonic modes at Γ. One soft mode can dominate that part in a cell.", "known_error": "These weren't themselves checked against measurements. In 356 oxide cells both constants were a median 2% above those of a method in VASP, whose static constant erred by about 25% against measured oxides. That one was 1.6 to 1.8 times too high for five of nine films with much La or Zr, and only 0.4 to 0.6 of the four highest measured constants, those of Nb₂O₅, SrTa₂O₆, LaLuO₃ and a bismuth borate.", "electronic_dielectric_constant": 3.42, "static_dielectric_constant": 12.4, "mean_born_charges_e": {"Al": 2.9, "Hf": 4.63, "O": -2.08, "Si": 3.3, "Zr": 4.76}}, "run_times": ["r²SCAN+rVV10 relaxation, perturbation theory with a field and Allen–Feldman sums in our DFT code (97 atoms): 457 s on 16 vCPUs (AMD EPYC)."]}